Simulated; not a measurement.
{"formula": "InF", "space_group": "P4/nmm", "property": "surface energy and work function", "of": {"face": "(1 0 0)", "termination": "half a plane of InF, with InF at 1.94 Å beneath it as cut"}, "method": {"name": "r²SCAN+rVV10 on a slab", "program": "dft", "known_error": "In our r²SCAN tests, work functions were 0.2 eV too low on average and up to 0.7 (37 faces of 16 crystals), and five elements' mean surface energies within 21% of measurement; compounds' are untested."}, "notes": ["The surface stress is rough: in our test on one face of a metal, it went from 0.8 to 1.9 N/m with the mesh and the thickness.", "Layers, chains or molecules can stay where the learned potential left them, with forces under the limit, so the outer atoms' moves are unsure.", "The cut leaves half of one plane on each side, and a face that ends in a whole plane can have very different values.", "The cut breaks 10.6 In–F (2.41 Å) bonds per nm², for the two new faces together.", "The slab is bare and stoichiometric. A learned potential (PET-OMat) chose its cut and starting positions, from which r²SCAN+rVV10 relaxed it. A reconstruction may have been missed, and no other thickness was tried."], "structure": {"origin_choice": 2, "cell": {"a": 3.889, "c": 4.873}, "sites": [["In", "2c", 0.25, 0.25, 0.2938], ["F", "2a", 0.75, 0.25, 0]], "relaxed_in": "r²SCAN+rVV10", "starting_structure": "a calculated one from the Alexandria database", "slab": {"atoms": 32, "thickness_A": 15.6, "surface_cell": {"a": 3.89, "b": 9.75, "gamma": 90.0}}}, "values": {"surface_energy_J_per_m2": 0.37, "work_function_eV": 3.67, "tensile_surface_stress_averaged_over_directions_N_per_m": 0.2, "outer_atoms_move_out_from_slab_middle_A": {"F": -0.01, "In": 0.1}}, "ground_state": {"method": "r²SCAN+rVV10", "program": "dft", "energy_above_hull_meV_per_atom": 23, "magnetic_order": "none"}, "notes_on_the_results": {"notes": ["Another cut of this face gives 0.33 J/m²."]}, "run_times": {"this_property": ["The learned potential PET-OMat, first guess at the structure, which DFT may not use (4 atoms): 8 s on 4 vCPUs (AMD EPYC).", "The learned potential PET-OMat, screening and relaxations of candidate slabs, 3 runs (at most 112 atoms): from 29 s (1 face) to 2.4 min (12 faces) on 16 vCPUs (AMD EPYC), summing to 3.4 min.", "r²SCAN+rVV10 relaxation in a fixed cell, 4 runs (cell with vacuum, 5 steps): from 17 s (12 atoms, 100 k-points) to 69 s (32 atoms, 40 k-points) on 16 vCPUs (Intel Xeon), summing to 2.5 min.", "r²SCAN+rVV10 single point, 4 runs: from 14 s (4 atoms, 14×14×14 k-mesh) to 49 s (4 atoms, 2,772 k-points) on 4 vCPUs (Intel Xeon), summing to 1.8 min.", "r²SCAN+rVV10 single point, 4 runs: from 13 s (8 atoms, 1,428 k-points) to 81 s (32 atoms, 84 k-points, cell with vacuum) on 16 vCPUs (Intel Xeon), summing to 2.6 min.", "r²SCAN+rVV10 single point with band energies (12 atoms, 196 k-points, bands at 23 k-points, cell with vacuum): 9 s on 16 vCPUs (Intel Xeon).", "Together these used 2.4 vCPU-hours.", "These runs were for 4 cuts of its faces together."]}}